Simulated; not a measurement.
{"formula": "Cu3AsSeS3", "space_group": "Cm", "property": "Seebeck coefficient against doping and temperature", "of": {"carriers": "holes"}, "method": {"name": "Boltzmann equation at a constant relaxation time, on r²SCAN's bands with spin–orbit coupling", "program": "The DFT code and BoltzTraP2 26.3.1", "known_error": "In our tests on six undoped semimetals at 300 K, it had the wrong sign in four, and missed the measured coefficients by 9 to 177 μV/K. In later tests with the DFT code on ScAs and WSi₂, whose bands overlap by over 1 eV, it had the right signs, and missed their small coefficients by up to 7 μV/K. Our only test on a doped crystal whose bands overlap by over 0.1 eV in r²SCAN was Cu₃SbSe₄, which is really a semiconductor, and there it missed measured coefficients by up to 340 μV/K."}, "notes": ["BoltzTraP2 interpolated the bands from 614 k-points that symmetry leaves distinct, and misses further points near the edges by about 5 meV.", "Each mass is that of one parabolic band with as many holes and the same conductivity or Seebeck coefficient. Those are of the holes alone, and count the undoped crystal's own among them.", "The values without an axis are for grains of all orientations side by side. In so low a symmetry the axes are the conductivity's principal ones, which are found anew at each doping and temperature.", "While one sign of carrier conducts, the coefficient depends on how the relaxation time changes with energy, and not on its length. The second set of values has scattering in proportion to the density of states, which in doped crystals missed measurements by more, nearly always falling short, and sometimes had the wrong sign. Among undoped semimetals it had the measured sign in CoSi, NbP, NbAs, TaAs and ScAs, but on r²SCAN's bands not in Fe₂VAl.", "Doping only moves the Fermi level in the static crystal's bands, which is crude at 10²¹ per cm³. Phonon drag and polarons are left out, and whether the crystal can be so doped or so heated isn't calculated.", "The remaining notes are on the crystal's structure and ground state.", "r²SCAN puts Cu's and Ag's filled d levels too high, so such a compound's gap is typically 0.6 to 1.1 eV too narrow, and can close."], "caution": "Some of these results are doubtful; see the notes after them.", "structure": {"cell": {"a": 7.575, "b": 7.509, "c": 6.509, "beta": 125.25}, "sites": [["Cu", "2a", 0, 0, 0], ["Cu", "4b", 0.0046, 0.2646, 0.5262], ["As", "2a", 0.4894, 0, 0.0105], ["Se", "2a", 0.8767, 0, 0.2711], ["S", "2a", 0.3696, 0, 0.26], ["S", "4b", 0.3698, 0.2468, 0.7586]], "relaxed_in": "r²SCAN", "starting_structure": "a calculated one from the Open Quantum Materials Database"}, "values": {"net_doping_per_cm3": [1e+18, 1e+19, 1e+20, 1e+21], "seebeck_coefficient_microvolt_per_K": {"300 K": [34, 36, 53, 56], "600 K": [45, 47, 65, 96], "900 K": [51, 52, 66, 113]}, "seebeck_coefficient_with_scattering_by_density_of_states_microvolt_per_K": {"300 K": [-31, -29, -13, 27], "600 K": [-22, -22, -16, 27], "900 K": [-11, -10, -9, 16]}, "seebeck_coefficient_by_axis_microvolt_per_K": {"best conducting": {"300 K": [27, 31, 57, 57], "600 K": [45, 47, 67, 100], "900 K": [43, 45, 60, 116]}, "second": {"300 K": [41, 44, 59, 51], "600 K": [20, 23, 54, 91], "900 K": [16, 18, 34, 113]}, "third": {"300 K": [35, 35, 39, 60], "600 K": [76, 76, 76, 98], "900 K": [106, 106, 110, 110]}}, "conductivity_over_relaxation_time_1e18_per_ohm_m_s": {"300 K": [13, 13, 15, 42], "600 K": [18, 18, 19, 42], "900 K": [24, 24, 25, 42]}, "conductivity_over_relaxation_time_by_axis_1e18_per_ohm_m_s": {"best conducting": {"300 K": [14, 14, 16, 46], "600 K": [19, 19, 20, 46], "900 K": [27, 27, 28, 47]}, "second": {"300 K": [13, 13, 15, 46], "600 K": [19, 19, 20, 44], "900 K": [26, 26, 26, 42]}, "third": {"300 K": [12, 12, 13, 35], "600 K": [16, 16, 17, 36], "900 K": [20, 20, 21, 38]}}, "undoped_seebeck_coefficient_microvolt_per_K": {"300 K": 34, "600 K": 45, "900 K": 51}, "undoped_seebeck_coefficient_with_scattering_by_density_of_states_microvolt_per_K": {"300 K": -31, "600 K": -22, "900 K": -11}, "undoped_seebeck_coefficient_by_axis_microvolt_per_K": {"best conducting": {"300 K": 26, "600 K": 44, "900 K": 43}, "second": {"300 K": 41, "600 K": 20, "900 K": 16}, "third": {"300 K": 35, "600 K": 76, "900 K": 106}}, "undoped_conductivity_over_relaxation_time_1e18_per_ohm_m_s": {"300 K": 13, "600 K": 18, "900 K": 24}, "undoped_conductivity_over_relaxation_time_by_axis_1e18_per_ohm_m_s": {"best conducting": {"300 K": 14, "600 K": 19, "900 K": 27}, "second": {"300 K": 13, "600 K": 19, "900 K": 26}, "third": {"300 K": 12, "600 K": 16, "900 K": 20}}, "undoped_carriers_of_each_sign_per_cm3": {"300 K": 1.3e+20, "600 K": 2e+20, "900 K": 3.3e+20}, "fermi_level_below_the_valence_band_top_eV": {"300 K": [0.05, 0.05, 0.07, 0.19], "600 K": [0.04, 0.04, 0.06, 0.18], "900 K": [0.02, 0.02, 0.04, 0.15]}, "conductivity_mass_in_electron_masses": {"300 K": [0.66, 0.66, 0.67, 0.7], "600 K": [0.69, 0.69, 0.7, 0.74], "900 K": [0.76, 0.76, 0.77, 0.82]}, "seebeck_mass_in_electron_masses": {"300 K": [1.9, 1.9, 2.0, 2.1], "600 K": [2.1, 2.1, 2.1, 2.2], "900 K": [2.1, 2.1, 2.1, 2.2]}, "highest_power_factor_over_relaxation_time_1e10_W_per_m_K2_s": {"300 K": 13, "600 K": 39, "900 K": 54}, "doping_at_that_power_factor_per_cm3": {"300 K": 9e+20, "600 K": 1e+21, "900 K": 1e+21}, "seebeck_coefficient_at_that_power_factor_microvolt_per_K": {"300 K": 58, "600 K": 96, "900 K": 113}, "with_a_coefficient_of_at_least_100_microvolt_per_K": {"highest_power_factor_over_relaxation_time_1e10_W_per_m_K2_s": {"600 K": 35}, "doping_at_that_power_factor_per_cm3": {"600 K": 8e+20}, "seebeck_coefficient_at_that_power_factor_microvolt_per_K": {"600 K": 100}}, "overlap_of_these_bands_eV": 0.24}, "ground_state": {"method": "r²SCAN", "program": "dft", "energy_above_hull_meV_per_atom": 33, "magnetic_order": "none"}, "notes_on_the_results": {"notes": ["The undoped crystal's own electrons and holes change the coefficient by 10 μV/K or more up to 10²⁰ per cm³ at 300 K, up to 10²¹ at 600 K and up to 10²¹ at 900 K, and the second set's often at heavier doping and lower temperature too. Those values hang on the overlap, and on giving electrons and holes the same relaxation time. r²SCAN can close a real gap. HSE06 gives these bands a gap of 0.39 eV.", "The bands have an overlap of 0.24 eV, against an overlap of 0.25 eV without spin–orbit coupling. A narrow gap or an overlap can change much with the method, and these results with it.", "Within 0.3 eV of their top, the valence bands have maxima at Γ (one valley) and at Γ (one valley, 0.12 eV lower).", "If the real crystal has a gap, even HSE06 may leave it too narrow or closed, since the structure was relaxed without one, which can move the bonds that set it.", "The undoped values hang on the overlap, and the coefficient above all on the assumption that electrons and holes have the same relaxation time. At 300, 600 and 900 K the two sets disagree even in its sign, so the bands alone don't settle it.", "The highest power factor is sought among the dopings of 10¹⁷ to 10²¹ per cm³ that give the coefficient the carriers' own sign, and leave the Fermi level within 0.5 eV of the overlap. At 600 and 900 K it is still rising at one of those limits. At 300 and 600 K its coefficient is under 100 μV/K in size, so the carriers' own conduction of heat would leave a poor thermoelectric."]}, "run_times": {"this_property": ["r²SCAN+SOC single point with band energies, 4 runs (8 atoms, 392 k-points): from 45 s (bands at 72 k-points) to 86 s (bands at 263 k-points) on 16 vCPUs (AMD EPYC), summing to 4.3 min.", "BoltzTraP2, band interpolation and Boltzmann transport (8 atoms, 12 bands, 614 irreducible k-points): 35 s on 4 vCPUs (Intel Xeon).", "BoltzTraP2, band interpolation and search for valleys (8 atoms, 12 bands, 614 irreducible k-points): 35 s on 4 vCPUs (Intel Xeon).", "Together these used 73 vCPU-minutes."]}}